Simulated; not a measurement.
{"formula": "Mg2SiO4", "space_group": "Pnma", "property": "point defect", "of": {"defect": "Mg vacancy", "site": ["Mg", "4a", 0, 0, 0]}, "method": {"name": "r²SCAN supercell at one k-point, searched from several starting structures in PBEsol, corrected for its size, and set against HSE06's band edges", "program": "VASP 6.6.1, with our DFT code for the band edges and the permittivity, and pydefect 0.10.1 for the correction", "known_error": "This sort of defect wasn't checked systematically, but donors' levels deeper than 0.1 eV were 0.4 eV from measured ones on average, and anion vacancies' 0.6 eV, and localised holes were up to 0.8 eV too deep; formation energies were 0.5 eV off for Schottky and Frenkel pairs, nearly all in halides, and a like calculation of neutral oxygen vacancies was 0.8 eV off."}, "notes": ["At a charge of 0 or above, the vacancy's holes can bond the anions around it in many ways. So further starting structures brought those anions together, or moved one towards the empty site. The most promising new structures, if any, were also relaxed in r²SCAN, and count where it finds them clearly lower. A still lower one isn't ruled out.", "Each charge's spin was chosen at a k-point that splits degenerate levels, and in PBEsol unless another came close there, so a higher one may be the true one. Only the nearest neighbours are listed, so longer bonds may be left out. HSE06 often makes so wide a gap too narrow, by a few tenths of an eV or, in the widest, by over 2 eV, so levels may lie further from one edge or both than is given, and one just inside the true gap may be missed. The edges' error also passes into the formation energies of charged states, and of those with a shallow or localised carrier.", "The remaining notes are on the crystal's structure and ground state.", "The gap in r²SCAN is typically 20 to 30% too narrow, by our tests."], "caution": "Some of these results are doubtful; see the notes after them.", "structure": {"cell": {"a": 10.184, "b": 5.974, "c": 4.752}, "sites": [["Mg", "4a", 0, 0, 0], ["Mg", "4c", 0.2232, 0.25, 0.4913], ["Si", "4c", 0.4062, 0.25, 0.9259], ["O", "4c", 0.0535, 0.25, 0.7221], ["O", "4c", 0.4085, 0.25, 0.2659], ["O", "8d", 0.163, 0.5326, 0.2764]], "relaxed_in": "r²SCAN", "starting_structure": "a measured one from the Crystallography Open Database"}, "values": {"host_band_gap_eV": 6.7, "stable_charges": [0, -1, -2], "further_charges_may_be_stable": true, "transition_levels": [{"charges": "0/-1", "above_valence_band_eV": null, "below_conduction_band_eV": null}, {"charges": "-1/-2", "above_valence_band_eV": 2.85, "below_conduction_band_eV": 3.85, "kind": "hole localised at the defect"}], "formation_energy_with_fermi_level_at_valence_band_top_eV": {"+2": 4.12, "0": null, "-1": 5.28, "-2": 8.13}, "formation_energy_with_fermi_level_in_mid_gap_eV": 1.43, "growth_for_these_energies": {"favours_the_defect": "most", "chemical_potentials_from_elements_at_0_K_eV": {"Mg": -5.11}, "in_equilibrium_with": ["O₂ gas at 1000 K and 1 bar", "solid MgSiO₃ from the Materials Project"]}, "opposite_growth": {"chemical_potentials_from_elements_at_0_K_eV": {"Mg": -1.11}, "in_equilibrium_with": ["elemental Si", "solid MgO from the Materials Project"], "adds_to_formation_energy_eV": 4.0}, "unpaired_electrons": {"0": 2, "-1": 1, "-2": 0}, "capture_of_a_carrier": {"charge_before": -1, "captures": "electron", "zero_phonon_line_eV": 3.85, "relaxation_energy_eV": 1.32, "mean_phonon_energy_meV": 80, "huang_rhys_factor": 16.5, "classical_barrier_to_nonradiative_capture_eV": 1.2, "emission_peak_if_radiative_eV": 2.52, "emission_width_at_300_K_eV": 0.8}}, "ground_state": {"method": "r²SCAN", "program": "our DFT code", "energy_above_hull_meV_per_atom": 0, "magnetic_order": "none"}, "notes_on_the_results": {"notes": ["Charges from +2 to −2 were calculated, in a supercell of 112 atoms whose images lie 11.2 Å apart. There, at one mean-value k-point, away from Γ, VASP relaxed 43 defect structures with PBEsol, and then, with r²SCAN, the best at each charge that the defect held. A relaxation stops, often at its first step in the second functional, once it is predicted to gain under 4 meV more in the first or 8 meV in the second, and that gain is counted. One that runs out of steps may have up to 50 meV left. The size correction (after Kumagai and Oba) uses a static permittivity of 6.7 to 7.2 by axis. Of two sites it is on the one that is lowest at a charge of −2, by 1.10 eV in PBEsol. Its other charges were started only there, and on another site its levels may differ.", "Aligned by the mean electrostatic potential, HSE06's valence-band top lies 0.86 eV below r²SCAN's, and its conduction-band bottom 0.19 eV above r²SCAN's, whose gap is 5.65 eV with the supercell's settings. Unless it is said below, a deep level stays put while those edges move, so its depth changes by that edge's shift.", "At the level (−1/−2) the hole is localised on a single O (one with 2 Mg and 1 Si neighbours). Its energy is taken from the orbital that it empties, in the distorted cell with that orbital filled, since r²SCAN would spread it out, and moves with the valence-band top from r²SCAN to HSE06.", "At a charge of −2, its 6 nearest O (at first 2.07 to 2.13 Å away) move about 0.15 Å outwards. At a charge of 0, with two unpaired electrons and 71% of the atoms' spin on four O, its 6 nearest O (at first 2.07 to 2.13 Å away) move about 0.15 Å outwards. At a charge of +2, one O atom nearby moves 2.1 Å, into the empty site, and then has 2 O at 1.42 to 1.65 Å. At a charge of −1 the defect has the localised hole. 79% of its orbital is on one O, with 11% on another O nearby. The first O's bond to Si, of 1.61 Å, lengthens by 0.08 Å, and its 2 bonds to Mg, of 1.97 to 2.09 Å, lengthen by between 0.15 and 0.19 Å.", "At a charge of −1 the defect can capture an electron from the conduction-band bottom, which frees 3.85 eV. The atoms then move, by 1.6 amu^½ Å in mass-weighted distance, and give 1.32 eV to phonons, so the emission peaks at 2.52 eV. Of that relaxation, 0.40 eV is the correction for the cell's size, mostly for the ions' polarisation beyond it. The motion and its forces are only those within the cell. By the forces that set off that motion, the phonons' mean energy is 80 meV, and so the Huang–Rhys factor is 17. That makes the band 0.77 eV wide at half its height in the cold, and 0.80 eV at 300 K. The two states' parabolas cross 1.2 eV up, which is the classical barrier to capture without light. Any error in HSE06's gap passes into these energies. Stiff modes rule the phonons' mean energy, so the Huang–Rhys factor is a lower bound. In our tests in GaN, this method's emission peaks were 0.15 to 0.9 eV too low.", "At a charge of 0 the second hole comes out 2.03 eV less deep than the first, but from plain r²SCAN, which tends to spread such carriers. So that charge may well lie lower, and its energy and levels aren't settled. By this method a hole also traps itself in the perfect crystal, by 0.74 eV, so no more than the rest of its depth binds it to the defect. Whether a charge more positive than 0 is stable isn't known, since that turns on an energy that this method can't give.", "These numbers aren't settled, and are only for information. With the Fermi level at the valence-band top, the formation energy came out at 4.65 eV at a charge of +1 and 4.46 eV at 0. Counted from the valence-band top, the runs put the level (+2/0) at 0.17 eV and the level (0/−1) at 0.82 eV.", "O₂ is taken as no richer than at 1000 K and 1 bar, and all else is at 0 K. With the Fermi level less than 2.63 eV below the conduction-band bottom its energy is below zero, so it would form until it had pushed the Fermi level back.", "The remaining notes are on the crystal's structure and ground state.", "Only estimates put some other structures of this formula higher, so one may still be lower. They rest partly on a stored DFT result in ABINIT's r²SCAN, shifted by a fit to the scale of our DFT code's r²SCAN, and partly on structures that a learned potential relaxed, and DFT didn't."]}, "run_times": {"this_property": ["Our DFT code, r²SCAN single point (28 atoms, 36 k-points): 11 s on 4 vCPUs (AMD EPYC).", "Our DFT code, HSE06 single point (28 atoms, 16 k-points): 35 s on 16 vCPUs (AMD EPYC).", "Our DFT code, r²SCAN single point with band energies (28 atoms, 90 k-points, bands at 4 k-points): 19 s on 4 vCPUs (AMD EPYC).", "Our DFT code, r²SCAN DFPT Γ-point phonons, permittivity and Born charges with their ground state (28 atoms, 36 k-points, further k-points of its own for the field's response): 73 s on 16 vCPUs (Intel Xeon).", "pydefect, finite-size charge corrections, 41 runs: 2 to 3 s each on 4 vCPUs, summing to 1.7 min.", "Its runs, timed or not, include those on the perfect crystal, and any on an element, but not those behind its hull of competing phases."]}}